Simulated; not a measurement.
{"formula": "AlCrW2O8", "space_group": "P2/c", "property": "electronic permittivity and Born charges", "method": {"name": "HSE06 perturbation theory, with the ions held, on the structure from r²SCAN+U (U = 1 eV on Cr and 3 eV on W), in its magnetic order and averaged over that order's domains", "program": "dft", "known_error": "In our tests of HSE06 on 15 magnetic insulators, beside four in which it gave no value or didn't finish, the electronic permittivity was typically 6% from the measured one, and no crystal's mean error was much over 10%, except in two compounds of Eu, whose values were 20 and 51% too high, but no tested crystal had a moment on a 4d or 5d metal."}, "notes": ["The indices and the reflectance, at normal incidence, hold well below the gap and above the vibrations, and the polarisability is by Clausius and Mossotti's relation. A single permittivity is a mean over directions, and the single index and the reflectance follow from the mean electronic permittivity. The principal indices are listed lowest first, and the birefringence is their spread.", "Tensors have x along a and y in the plane of a and b, and a Born tensor is that of the atom at its site's listed position, with a row for each direction of the field. An element's sites are numbered in the structure's order.", "The structure's stability wasn't tested in HSE06.", "The values leave out spin–orbit coupling.", "The remaining notes are on the crystal's structure and ground state.", "The gap in r²SCAN+U may be too narrow, but a U on Mo or W can also open a gap in a crystal that is really a metal.", "The magnetic orders were compared without spin–orbit coupling, which is strong on W, and can change which is lowest.", "r²SCAN+U can choose the wrong magnetic order, or give one to a crystal that really has none."], "caution": "Some of these results are doubtful; see the notes after them.", "structure": {"cell": {"a": 4.989, "b": 5.464, "c": 10.265, "beta": 118.2}, "sites": [["Al", "2e", 0, 0.15, 0.25], ["Cr", "2f", 0.5, 0.8594, 0.25], ["W", "4g", 0.2602, 0.338, 0.0032], ["O", "4g", 0.2025, 0.384, 0.6101], ["O", "4g", 0.2095, 0.1169, 0.138], ["O", "4g", 0.2688, 0.1227, 0.8643], ["O", "4g", 0.2951, 0.3716, 0.3778]], "relaxed_in": "r²SCAN+U (U = 1 eV on Cr and 3 eV on W)", "starting_structure": "a calculated one from the Materials Project"}, "values": {"electronic_permittivity": 6.02, "refractive_index": 2.45, "principal_refractive_indices": [2.317, 2.513, 2.526], "birefringence": 0.209, "reflectance_below_the_gap": 0.177, "electronic_polarisability_Å3_per_formula_unit": 18.4, "electronic_permittivity_tensor": [[6.22, 0, -0.36], [0, 6.31, 0], [-0.36, 0, 5.53]], "born_charges_e": [{"site": "Al", "mean": 3.84, "tensor": [[3.76, 0, -0.1], [0, 3.77, 0], [0.37, 0, 4.0]]}, {"site": "Cr", "mean": 3.88, "tensor": [[3.05, 0, -0.17], [0, 4.27, 0], [0.13, 0, 4.32]]}, {"site": "W", "mean": 5.97, "tensor": [[6.57, -1.05, -0.97], [-0.19, 6.07, 0.83], [-0.96, 0.86, 5.27]]}, {"site": "O1", "mean": -2.78, "tensor": [[-3.2, -1.22, -0.36], [-0.21, -2.87, 1.38], [-0.6, 1.25, -2.26]]}, {"site": "O2", "mean": -2.35, "tensor": [[-1.99, -0.35, 0.79], [-0.51, -2.76, 1.33], [0.54, 1.24, -2.31]]}, {"site": "O3", "mean": -2.56, "tensor": [[-2.22, 0.55, 1.14], [0.69, -2.6, -1.59], [1.15, -1.43, -2.88]]}, {"site": "O4", "mean": -2.14, "tensor": [[-2.55, 0.23, -0.46], [0.13, -1.87, -0.41], [-0.38, -0.45, -2.0]]}]}, "ground_state": {"method": "r²SCAN+U", "program": "dft", "energy_above_hull_meV_per_atom": 48, "magnetic_order": "antiferromagnetic"}, "notes_on_the_results": {"notes": ["Where the gap without exact exchange is narrow or closed, as it is here, HSE06's electronic permittivity can be far off.", "The remaining notes are on the crystal's structure and ground state.", "A U works against bonds between atoms of Mo or W, and favours moments in their place. In this crystal, atoms of Mo or W have moments, and their polyhedra share edges or faces. Not all such neighbours really bond. But if these do, their moments, their couplings and the gap may be false, and a form with shorter bonds may be more stable. An oxide may also seem much more stable than it is: of 36 with such moments, the U lowered the energy above the hull in 28, and by over 100 meV per atom in 11."]}, "run_times": {"this_property": ["HSE06 single point (48 atoms, 20 k-points, spin-polarised): 53 min on 16 vCPUs (Intel Xeon).", "HSE06 DFPT permittivity and Born charges with their ground state (48 atoms, 20 k-points, further k-points of its own for the field's response, spin-polarised): 48 min on 32 vCPUs (Intel Xeon).", "Together these used 40 vCPU-hours."]}}